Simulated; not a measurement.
{"formula": "Na2UN3", "space_group": "C2/m", "property": "effective masses", "method": {"name": "r²SCAN without spin–orbit coupling or phonons, as the bare bands' conductivity masses, averaged over each edge's carriers at 300 K", "program": "The DFT code and BoltzTraP2 26.3.1", "known_error": "We have no test on f bands, whose masses depend strongly on the functional."}, "notes": ["A carrier's mass is the harmonic mean over directions.", "The distance to the next band is the least at one k-point, among the states within 0.1 eV of the edge.", "In reality an actinide's 5f bands are much changed by spin–orbit coupling and by correlation, which are left out, so the figures for any edge that is made of them are only a rough guide.", "Coordinates of k are in the reciprocal axes of the conventional cell.", "The remaining notes are on the crystal's structure and ground state.", "In our tests against measurement, r²SCAN bound U₂N₃ too strongly, by 0.12 to 0.15 eV per atom, though it had UN's formation energy right.", "The ground state's two gaps alone don't show whether spin–orbit coupling has inverted the bands.", "With spin–orbit coupling a gap in r²SCAN is usually too narrow, unless the bands are inverted, so it needn't be nearer the real one than the gap without."], "caution": "Some of these results are doubtful; see the notes after them.", "values": {"electron_mass_mₑ": 2.5, "electron_masses_by_direction_mₑ": {"along b": 1.5, "at 5° from the normal to the bc plane": 2.5, "at 5° from c": 6.8}, "electron_density_of_states_mass_mₑ": 2.7, "effective_density_of_conduction_states_at_300_K_per_cm3": 1.1e+20, "conduction_bottom_at": "Γ", "distance_to_the_next_conduction_band_eV": 1.56, "hole_mass_mₑ": 1.7, "hole_masses_by_direction_mₑ": {"along b": 0.86, "at 6° from a": 1.9, "at 6° from the normal to the ab plane": 11}, "hole_density_of_states_mass_mₑ": 2.3, "effective_density_of_valence_states_at_300_K_per_cm3": 8.8e+19, "valence_top_at": "zone-boundary point k = (0, 0, 0.5)", "distance_to_the_next_valence_band_eV": 0.17}, "structure": {"cell": {"a": 5.761, "b": 10.72, "c": 5.88, "beta": 106.41}, "sites": [["Na", "2a", 0, 0, 0], ["Na", "2d", 0, 0.5, 0.5], ["Na", "4g", 0, 0.3405, 0], ["U", "4h", 0, 0.1595, 0.5], ["N", "4i", 0.1918, 0, 0.6927], ["N", "8j", 0.2098, 0.1823, 0.2975]], "relaxed_in": "r²SCAN", "starting_structure": "a calculated one from the Alexandria database"}, "ground_state": {"method": "r²SCAN", "program": "dft", "energy_above_hull_meV_per_atom": 63, "magnetic_order": "none"}, "notes_on_the_results": {"notes": ["The gap of these bands, 0.38 eV, is well under HSE06's with spin–orbit coupling, 0.78, so their edges may be other states than the real ones, or have other shapes.", "The remaining notes are on the crystal's structure and ground state.", "In r²SCAN, a gap as narrow as this crystal's is often half the real one, or less."]}, "run_times": {"this_property": ["r²SCAN single point with band energies, 5 runs (12 atoms, 135 k-points): from 4 s (bands at 94 k-points) to 15 s (bands at 320 k-points) on 16 vCPUs, summing to 46 s.", "BoltzTraP2, band interpolation and Boltzmann transport (12 atoms, 4 bands, 607 irreducible k-points): 6 s on 4 vCPUs (AMD EPYC).", "Together these used 13 vCPU-minutes."]}}